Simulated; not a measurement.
{"formula": "HfTiCu2Si4", "space_group": "P4mm", "property": "surface energy and work function", "of": {"face": "(0 0 1)", "terminations": ["Si, with Hf at 0.89 Å beneath it as cut", "2 Cu, with Si at 1.58 Å and Ti at 2.24 Å beneath it as cut"]}, "method": {"name": "r²SCAN on a slab", "program": "dft", "known_error": "In our r²SCAN tests, work functions were 0.2 eV too low on average and up to 0.7 (37 faces of 16 crystals), and five elements' mean surface energies within 21% of measurement; compounds' are untested."}, "notes": ["The surface stress is rough: in our test on one face of a metal, it went from 0.8 to 1.9 N/m with the mesh and the thickness.", "The cut breaks 30.6 Cu–Si (2.38 Å) and 30.6 Hf–Cu (3.04 Å) bonds per nm², for the two new faces together.", "The slab's two sides differ, so its energy and stress are their means, and any pair of numbers is in the order of the terminations.", "The slab is bare and stoichiometric. A learned potential (PET-OMat) chose its cut and starting positions, from which r²SCAN relaxed it, with its middle held. A reconstruction may have been missed, and no other thickness was tried.", "The values leave out spin–orbit coupling."], "structure": {"cell": {"a": 3.617, "c": 8.756}, "sites": [["Hf", "1a", 0, 0, 0], ["Ti", "1b", 0.5, 0.5, 0.4655], ["Cu", "2c", 0.5, 0, 0.7212], ["Si", "1a", 0, 0, 0.5408], ["Si", "1b", 0.5, 0.5, 0.8981], ["Si", "2c", 0.5, 0, 0.2421]], "relaxed_in": "r²SCAN", "starting_structure": "a calculated one from the Open Quantum Materials Database", "slab": {"atoms": 16, "thickness_A": 17.5, "surface_cell": {"a": 3.62, "b": 3.62, "gamma": 90.0}}}, "values": {"mean_surface_energy_J_per_m2": 2.04, "work_function_eV": [4.25, 4.64], "mean_tensile_surface_stress_averaged_over_directions_N_per_m": 1.1, "outer_atoms_move_out_from_slab_middle_A": [{"Si": -0.36}, {"Cu": -0.09}]}, "ground_state": {"method": "r²SCAN", "program": "dft", "energy_above_hull_meV_per_atom": 14, "magnetic_order": "none"}, "notes_on_the_results": {"notes": ["Another cut of this face gives 2.03 J/m², as the mean of its two sides."]}, "run_times": {"this_property": ["The learned potential PET-OMat, first guess at the structure, which DFT may not use (8 atoms): 7 s on 4 vCPUs (AMD EPYC).", "The learned potential PET-OMat, screening and relaxations of candidate slabs, 3 runs (at most 112 atoms): from 22 s (1 face) to 3.0 min (12 faces) on 16 vCPUs, summing to 4.0 min.", "r²SCAN relaxation in a fixed cell, 4 runs (cell with vacuum): from 11 s (16 atoms, 100 k-points, 5 steps) to 1.9 min (40 atoms, 32 k-points, 6 steps) on 16 vCPUs (Intel Xeon), summing to 3.4 min.", "r²SCAN single point, 2 runs (cell with vacuum): 2.0 min (24 atoms, 105 k-points) and 2.4 min (40 atoms, 66 k-points) on 16 vCPUs (Intel Xeon).", "r²SCAN single point, 5 runs: from 38 s (8 atoms, 1,800 k-points) to 3.0 min (8 atoms, 1,980 k-points) on 4 vCPUs (Intel Xeon), summing to 6.4 min.", "Together these used 3.6 vCPU-hours.", "These runs were for 4 cuts of its faces together."]}}